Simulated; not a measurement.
{"step": "RuCl(CO)* → RuCl* + CO*", "face": "Ru(0001)", "about": "Part of a network of reactions for the thermal atomic layer deposition of Ru on itself. The slab was cut from the crystal at rev-vdW-DF2's lattice (a = 2.711, c = 4.276 Å), and is 6.4 Å thick, with its lowest 50% of atoms held. In rev-vdW-DF2's tests of this slab with Cl, CO and an adatom, a finer k-mesh than the energies' moved an energy of adsorption by up to 0.01 eV (0.5%), a wider cell (where the site was the same) by 0.01 eV (0.6%), and more held layers by 0.07 eV (3.3%), where the percentages are of those energies' mean size.", "method": "Plane-wave PAW DFT in our DFT code. rev-vdW-DF2 made the structures and vibrations, from starts that learned potentials proposed, and r²SCAN+rVV10, optB88-vdW and RPBE are single points on those structures. optB88-vdW is close kin to rev-vdW-DF2, so their agreement shows little, and RPBE has no dispersion, so it binds large fragments too weakly. A star marks what is adsorbed. Each fragment is alone in its cell on a clean face, where a film that grows is crowded and rough. Energies are electronic, with no zero-point energy unless they say so. The slab is Ru64, with its lowest 32 atoms held, in a cell of 1.02 nm² by 22.5 Å, with a dipole correction. Its k-mesh is 2×2 shifted for structures and 3×3 shifted for energies, which are extrapolated from a Gaussian smearing of 0.2 eV. Each energy had a search for lower electronic states. rev-vdW-DF2's also tested for a magnet, and the other methods have spin only where it found one. Wavenumbers are with the slab held still, so by the reduced mass the stretch of a bond to one of its atoms is too low, by up to about half where that atom is much the lighter. Reactants and products are each at their lowest found, and apart, from runs that aren't among those timed here. Atoms count as bonded within 1.22 times the sum of their covalent radii plus 0.1 Å, and hollows of different stacking aren't told apart.", "search": "The learned potential PET-MAD began 18 scans and 40 guesses with the bonds half made, and refined the lowest, which it also tried at 24 other places. Another learned potential climbed from 32 copies of the lowest tops. DFT tried 4 of the lowest paths, and a lower one may exist. Moves between sites and conformers are taken to be faster than the step. One calculator jumped between all these structures, which is the likely cause of any warning on its trajectory's energy.", "known_errors": ["Against 15 barriers of small molecules on Ru, Rh, Ir and NiAl, derived from measurements (three are those of functionals that match molecular beams, one of them RPBE), the mean absolute error was 0.41 eV (46% of the mean size) in rev-vdW-DF2, 0.50 (55%) in r²SCAN+rVV10, 0.35 (39%) in optB88-vdW and 0.16 (18%) in RPBE. On average rev-vdW-DF2 put the 7 from the gas 0.56 eV (77%) too low, the 5 splittings on the surface 0.29 eV (31%) too low and the 3 recombinations 0.28 eV (22%) too high. In rev-vdW-DF2, 29 differences between them of over 0.2 eV (0.87 on average) were 58% off, and 86% had the right sign. So rev-vdW-DF2 missed our pass mark (0.2 eV and 25%, with differences under 50% off and 85% right in sign). RPBE met it. Trends between faces are barely tested. No measured case had a halogen, a precursor or a large ligand, or was on Mo or a silicide.", "In all 26 whole reactions that were checked against tabulated enthalpies (of metal halides, carbonyls and RuO₄), all four methods put the way from the gaseous precursor to the film too far uphill, by a mean 1.6 to 1.9 eV a molecule (47% to 57% of the mean size). Their spread doesn't show this error, and how it's shared among the steps is unknown.", "A random 162 steps were searched again on PET-MAD alone, about three times as hard and from another seed. In rev-vdW-DF2 its top was over 0.1 eV lower (about 14% of a typical barrier) in 24, and that much higher in 11. Only 10 of the lower ones were converged saddles that lead to the products, and those were at most 0.5 eV lower.", "As a test of the program alone, VASP made r²SCAN+rVV10 single points on the same structures for 1099 steps of smaller fragments without spin. Its barriers differed from our DFT code's by a mean 0.004 eV (0.6% of their mean size), and by at most 0.03."], "outcome": "The top is a saddle that was converged on DFT's forces, with a negative curvature along its mode. DFT relaxations from its two sides gave the structures before and after it. Those could stop at 0.05 eV/Å, so either may be a shelf and no true minimum.", "top_above_the_reactants_eV": {"rev-vdW-DF2": 0.49, "r²SCAN+rVV10": 0.46, "optB88-vdW": 0.51, "RPBE": 0.53, "range": "0.07 eV, 14% of their mean size (0.05 eV without RPBE)"}, "reaction_energy_eV": {"rev-vdW-DF2": 0.06, "r²SCAN+rVV10": 0.08, "optB88-vdW": 0.03, "RPBE": -0.23, "range": "0.31 eV, of values near zero (0.05 eV without RPBE)", "signs": "differ, but only by RPBE's"}, "rates": {"about": "By transition-state theory, at kT/h over the highest in free energy of the top and the two sides, with no tunnelling, diffusion or count of equivalent paths. Where two fragments meet, a constant is per site, and is to be multiplied by both coverages. The adsorbate's atoms vibrate harmonically on a rigid slab, with imaginary modes and those under 50 cm⁻¹ raised to that, which understates the entropy of what is loosely bound.", "°C": [200, 300, 400], "forward": {"rev-vdW-DF2_zero_point_change_to_the_top_eV": -0.02, "rev-vdW-DF2_prefactor_over_the_top_at_300_°C_per_s": "9.5e+12", "log10_rate_constant_per_s": {"rev-vdW-DF2": [7.9, 8.9, 9.5], "r²SCAN+rVV10": [8.3, 9.1, 9.7], "optB88-vdW": [7.7, 8.7, 9.4], "RPBE": [7.5, 8.5, 9.2], "range": [0.8, 0.6, 0.5], "range_without_RPBE": [0.6, 0.4, 0.3]}}, "backward": {"rev-vdW-DF2_zero_point_change_to_the_top_eV": -0.03, "rev-vdW-DF2_prefactor_over_the_top_at_300_°C_per_s": "1.4e+12", "log10_rate_constant_per_s": {"rev-vdW-DF2": [7.9, 8.6, 9.2], "r²SCAN+rVV10": [8.4, 9.0, 9.5], "optB88-vdW": [7.3, 8.2, 8.8], "RPBE": [4.3, 5.7, 6.7], "range": [4.1, 3.3, 2.8], "range_without_RPBE": [1.1, 0.8, 0.7]}}}, "in_rev-vdW-DF2": {"apart": {"RuCl(CO)*": "Ru to 3 Ru; C to 1 Ru; Cl to 1 Ru", "RuCl*": "Ru to 3 Ru", "CO*": "C to 1 Ru"}, "along_the_path": {"before": {"eV_against_the_top_on_the_structures_mesh": -0.27, "parting_Ru1–C2_Å": 2.08, "bonded": "Ru to 4 Ru; C to 1 Ru; Cl to 1 Ru"}, "top": {"eV_against_the_top_on_the_structures_mesh": 0.0, "parting_Ru1–C2_Å": 3.75, "bonded": "Ru to 4 Ru; C to 2 Ru; Cl to 1 Ru"}, "after": {"eV_against_the_top_on_the_structures_mesh": -0.07, "parting_Ru1–C2_Å": 4.25, "bonded": "Ru to 4 Ru; C to 3 Ru; Cl to 1 Ru"}}, "at_the_top": {"bonds_to_the_slab_Å": {"Ru1–Ru(s)": [2.33, 2.33, 2.68, 3.07], "C2–Ru(s)": [1.92, 2.47], "Cl4–Ru(s)": [2.46]}, "own_bonds_Å": {"C2–O3": 1.18, "Ru1–Cl4": 2.33}, "bader_charge_e": -0.63, "bader_charges_e": {"Ru1": 0.2, "C2": 0.71, "O3": -1.09, "Cl4": -0.45}, "work_function_eV": {"clean": 5.3, "with_it": 5.28}, "d_band_centre_of_the_bonded_atoms_when_clean_eV": -1.46, "largest_move_of_a_slab_atom_Å": 0.19, "wavenumbers_cm-1": "88i 46 57 77 136 153 208 222 293 303 409 1828", "structure_Å": "Ru1 0.00 0.00 1.75; C2 -3.29 1.81 1.69; O3 -3.67 2.01 2.79; Cl4 1.90 -1.09 2.56; Ru(s) 1.84 -1.06 0.11; Ru(s) 0.43 1.51 0.03; Ru(s) -1.09 -1.13 0.03; Ru(s) -2.27 1.31 0.15; Ru(s) -5.03 1.30 0.03"}}, "run_times": ["a search for a fragment's poses with the learned potential PET-MAD (68 atoms): 473 s on 16 vCPUs (AMD EPYC).", "a search for a step's saddles with the learned potential PET-MAD (68 atoms): 922 s on 16 vCPUs (AMD EPYC).", "rev-vdW-DF2 search for a saddle and its ends in our DFT code, with the learned potential PET-MAD choosing the steps, 2 runs (68 atoms): 418 to 823 s each on 16 vCPUs (AMD EPYC).", "rev-vdW-DF2 relaxation of a slab in our DFT code (64 atoms): 29 s on 16 vCPUs (AMD EPYC).", "rev-vdW-DF2 single point on a slab in our DFT code, with a search for lower electronic states, 3 runs (64 to 68 atoms): 16 to 378 s each on 16 vCPUs (AMD EPYC).", "r²SCAN+rVV10 single point on a slab in our DFT code, with a search for lower electronic states, 2 runs (64 to 68 atoms): 130 to 261 s each on 16 vCPUs (AMD EPYC).", "optB88-vdW single point on a slab in our DFT code, with a search for lower electronic states, 2 runs (64 to 68 atoms): 32 to 78 s each on 16 vCPUs (AMD EPYC).", "RPBE single point on a slab in our DFT code, with a search for lower electronic states, 2 runs (64 to 68 atoms): 24 to 50 s each on 16 vCPUs (AMD EPYC).", "searches for saddles and their ends with a learned potential, and not DFT (68 atoms): 17 s on one shared H100.", "rev-vdW-DF2 force constants of an adsorbate by finite differences in our DFT code (68 atoms): 435 s on 16 vCPUs (AMD EPYC)."]}